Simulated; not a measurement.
{"formula": "S", "space_group": "R-3", "property": "relaxed structure and ground state", "method": {"name": "optB88-vdW", "program": "VASP 6.6.1", "in_general": "The crystal is relaxed with density functional theory in VASP, a plane-wave PAW code, using optB88-vdW, a nonlocal van der Waals functional, with spin. DFT starts from a learned potential's guess (PET-MAD or PET-OMat) where that lies near the starting structure, and from the starting structure too where the guess goes far. A few collinear magnetic orders are tried wherever a moment survives, and the relaxation keeps the starting symmetry unless such an order lowers it. All this is at 0 K, for perfectly ordered crystals, without zero-point energy, spin–orbit coupling or a Hubbard U. VASP gives the energies, forces and stresses, and our own optimiser moves the atoms and the cell, with the stress corrected for the finite cutoff."}, "structure": {"cell": {"a": 10.728, "c": 4.232}, "sites": [["S", "18f", 0.0419, 0.1936, 0.1075]], "relaxed_in": "optB88-vdW", "starting_structure": "a measured one from the Crystallography Open Database", "before_relaxation": {"space_group": "R-3", "cell": {"a": 10.818, "c": 4.28}, "sites": [["S", "18f", 0.0428, 0.1882, 0.1055]]}}, "values": {"volume_Å3_per_atom": 23.44, "density_g_per_cm3": 2.27, "formation_energy_eV_per_atom": 0.033, "band_gap_eV": 1.8, "least_direct_gap_eV": 1.95, "magnetic_order": "none"}, "measured": ["Measured at an unlisted temperature: a = 10.818 Å and c = 4.280 Å (Donohue et al., Journal of the American Chemical Society, 1961; COD 9012311). The relaxed volume is 2.8% smaller. In the measured cell, the relaxed fractional coordinates put every atom within 0.07 Å of its measured place."], "notes_on_the_results": {"notes": ["Relaxed S: space group R-3, 6 atoms in the primitive cell, 23.44 Å³ per atom, 2.27 g/cm³", "Neighbours: S has 2 S at 2.10 Å (103° apart).", "The strongest bonds, judged by their lengths, form separate S₆ groups, and the shortest contact between those is S–S at 3.37 Å.", "Formation energy: 0.033 eV per atom, from orthorhombic S₈ (space group Fddd).", "Magnetism: no moments survive from a start with parallel spins.", "Band gap (optB88-vdW): 1.80 eV, indirect, from the zone-boundary point k = (0, 1, 0.5) to a point near k = (0.48, −0.41, 0.15). The least direct gap is 1.95 eV, at the zone-boundary point k = (0, 1, 0.5). Here k is in the reciprocal axes of the conventional cell."]}, "run_times": {"this_calculation": ["VASP, optB88-vdW single point (6 atoms, 54 k-points, spin-polarised, light settings): 25 s on 16 vCPUs (AMD EPYC).", "The learned potential PET-OMat, finite-difference Hessian to precondition DFT's relaxation, 3 runs (6 atoms): 9 to 11 s each on 4 vCPUs (Intel Xeon), summing to 31 s.", "VASP, optB88-vdW relaxation, 3 runs (6 atoms): from 50 s (54 k-points, 3 steps) to 2.2 min (54 k-points, 8 steps) on 16 vCPUs, summing to 4.3 min.", "VASP, optB88-vdW single point with band energies (6 atoms, 112 k-points, bands at 140 k-points): 73 s on 16 vCPUs (AMD EPYC).", "Together these used 96 vCPU-minutes."]}}